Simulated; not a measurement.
{"formula": "CaCu3Mn3RuO12", "space_group": "R-3", "property": "a calculation that gave no result", "of": {"calculation": "magnetocrystalline anisotropy", "settings": {"functional": "r2SCAN", "self-consistent": false}}, "method": {"name": "magnetocrystalline anisotropy, for the crystal as relaxed in r²SCAN+U (U = 3 eV on Cu and 1.7 eV on Mn)", "program": "dft"}, "notes": ["The remaining notes are on the crystal's structure and ground state.", "r²SCAN+U can choose the wrong magnetic order, or give one to a crystal that really has none."], "caution": "The crystal's structure or ground state is in some doubt; see the notes after the results.", "structure": {"cell": {"a": 10.331, "c": 6.317}, "sites": [["Ca", "3a", 0, 0, 0], ["Cu", "9e", 0.5, 0, 0], ["Mn", "9d", 0.5, 0, 0.5], ["Ru", "3b", 0, 0, 0.5], ["O", "18f", 0.0189, 0.1617, 0.6801], ["O", "18f", 0.0412, 0.2622, 0.082]], "relaxed_in": "r²SCAN+U (U = 3 eV on Cu and 1.7 eV on Mn)", "starting_structure": "a calculated one from the Materials Project"}, "ground_state": {"method": "r²SCAN+U", "program": "dft", "energy_above_hull_meV_per_atom": 15, "magnetic_order": "ferrimagnetic"}, "notes_on_the_results": {"notes": ["The anisotropy is not settled, since the spins' response to spin–orbit coupling comes out unstable. An unstable response may be the method's fault, or the calculated collinear order may be no minimum.", "The remaining notes are on the crystal's structure and ground state.", "The crystal comes out as a metal with its U, which suits insulators: a U favours moments, and an order of charges or orbitals that would open a gap can be missed.", "The ground state leaves out spin–orbit coupling, which is strong on Ru, and can change or remove the moments, and with them the order and any gap."]}, "run_times": {"this_calculation": ["r²SCAN single point with force-theorem magnetic anisotropy, stopped by an error, 3 runs (20 atoms, 6×6×6 k-mesh, spin-polarised): 53 s to 2.2 min each on 16 vCPUs (AMD EPYC), summing to 4.2 min."]}}